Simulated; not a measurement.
{"formula": "Ba4PtGa3", "space_group": "Pmm2", "property": "optical response and colour of a metal", "method": {"name": "r²SCAN", "program": "dft", "known_error": "In our tests on 21 metals, its reflectance near 633 nm missed the measured one by 4 percentage points in the median, but by 19 to 28 in copper, TiN and AuAl₂, and in an earlier test by 38 in VN."}, "notes": ["The spectrum is that of independent particles, without local fields or spin–orbit coupling. The free electrons' damping isn't calculated, but taken as 0.1 eV. The transitions between bands are smeared by 0.1 eV, and their lifetimes, which would smooth peaks and dips, are left out.", "A reflectance is a flat surface's at normal incidence, and the colour is that of its mirror reflection in daylight. They and ε are means over polarisations. The film is free-standing and has that mean ε, and the sunlight is AM1.5G. The sphere is far smaller than the wavelength, and a value for a range is a mean over photon energy.", "The lowest plasmon is taken as the first energy at which ε₁ rises through zero with an ε₂ under 2, or under 5 if that zero is sharp. The strongest peak of energy loss can lie far higher. Over 8 eV ε₁ often grazes zero, so the plasmon can be many eV wide, and another zero could have counted. Its energy hasn't been tested against measurement."], "structure": {"cell": {"a": 4.499, "b": 5.187, "c": 11.531}, "sites": [["Ba", "1a", 0, 0, 0], ["Ba", "1b", 0, 0.5, 0.4815], ["Ba", "1c", 0.5, 0, 0.7017], ["Ba", "1d", 0.5, 0.5, 0.1966], ["Pt", "1a", 0, 0, 0.2908], ["Ga", "1b", 0, 0.5, 0.7937], ["Ga", "1c", 0.5, 0, 0.3865], ["Ga", "1d", 0.5, 0.5, 0.8993]], "relaxed_in": "r²SCAN", "starting_structure": "a calculated one from the Alexandria database"}, "values": {"unscreened_plasma_energy_of_free_electrons_eV": 2.39, "least_unscreened_plasma_energy_over_polarisations_eV": 1.53, "polarisation_of_plasmon_and_onset": "along a", "lowest_plasmon_eV": 8.79, "interband_onset_eV": null, "reflectance_percent": {"450 nm": 43, "550 nm": 47, "633 nm": 48, "650 nm": 48}, "permittivity_at_633_nm": {"ε1": -0.17, "ε2": 14}, "interband_ε2": {"0.5 eV": 41, "0.75 eV": 26, "1 eV": 22, "1.25 eV": 17, "1.5 eV": 15, "2 eV": 13, "3 eV": 7.4, "5 eV": 4.6}, "plasmonic_quality_−ε1/ε2_at_633_nm": 0.01, "colour_CIELAB": {"L*": 74, "a*": 0, "b*": 4, "C*": 4}, "sunlight_absorbed_by_an_opaque_piece_percent": 50, "daylight_through_a_10_nm_film_percent": 36, "width_of_hyperbolic_range_eV": 0.0, "absorption_of_a_small_sphere_in_water_um2_per_um3": {"400 to 700 nm": 23, "700 to 1350 nm": 7.5}, "mean_interband_ε2_from_800_to_2500_nm": 22}, "ground_state": {"method": "r²SCAN", "program": "dft", "energy_above_hull_meV_per_atom": 44, "magnetic_order": "none"}, "notes_on_the_results": {"notes": ["The free electrons' plasma energy is 2.39 eV (3.1 along a, 2.3 along b and 1.5 along c). The plasmon is given for light polarised along a, where the crystal conducts best. With the transitions between bands, the lowest plasmon lies at 8.79 eV, where that polarisation's ε₁ rises through zero and ε₂, with the free electrons' part, is 0.84.", "For light polarised along a, the ε₂ of the transitions between bands is already over 1 at 0.3 eV, the lowest energy that is looked at, so no onset is given. A clear window, in which it stays under 1 just above the plasmon, is looked for only where the plasmon lies under 5 eV.", "At 633 nm, by axis, ε is −6.6 + 15i along a, 3.1 + 11i along b and 2.9 + 15i along c. Depending on the polarisation, it reflects 59% along a, 39% along b and 46% along c, a contrast of 21 points by the unrounded values.", "The absorption of a small sphere of it in water has no strong, clear peak between 0.5 and 5 eV, but rises to 118 μm² per μm³ by 5 eV. The sphere's plasmon needs ε₁ near −3.5 and a small ε₂.", "From 0.41 eV to 4.21 eV, ε₁ is negative for one polarisation and positive for another, and that is the widest of several such stretches. But to count as hyperbolic it has to be larger in size than ε₂ in both, and no such range is 0.05 eV wide. Within that stretch it comes nearest at 0.91 eV, where ε is −22 + 34i along a, 2.7 + 12i along b and 15 + 23i along c."]}, "run_times": {"this_property": ["r²SCAN single point with independent-particle optics (8 atoms, 240 k-points, 120-point k-mesh for the optics, 147 bands, k·p interpolation between the k-points): 90 s on 4 vCPUs (AMD EPYC)."]}}